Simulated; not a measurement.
{"formula": "NbS2", "space_group": "R3m", "property": "core-level binding energy in X-ray photoemission", "of": {"line": "Nb 3d5/2"}, "method": {"name": "HSE06 without the valence electrons' spin–orbit coupling, with a core electron taken out of one atom in a supercell of 60 atoms, and the valence electrons relaxed (ΔSCF)", "program": "dft", "known_error": "In our tests without moments, this calculation in HSE06 put 15 measured lines of elements past Ti too low by 0.4 to 2.8 eV, so only differences between one element's crystals should be set against measurements."}, "notes": ["Counted from the valence band's top, an energy tells as much of that top as of the atom's charge, and a spectrum that is counted from the Fermi level would lie higher.", "Whether the hole leaves its atom in the same spin state wasn't checked.", "The energies are the calculation's own, with no measured line to set their scale. In the supercell, the DFT code's search for a lower state of the electrons was off. Satellites, vibrations and surfaces are left out.", "The remaining notes are on the crystal's structure and ground state.", "r²SCAN+rVV10 can choose the wrong magnetic order, or give one to a crystal that really has none."], "caution": "Some of these results are doubtful; see the notes after them.", "values": {"binding_energy_from_the_valence_band_top_eV": 202.18, "counted_from": "the valence band's top"}, "structure": {"cell": {"a": 3.34, "c": 18.383}, "sites": [["Nb", "3a", 0, 0, 0], ["S", "3a", 0, 0, 0.2487], ["S", "3a", 0, 0, 0.4183]], "relaxed_in": "r²SCAN+rVV10", "starting_structure": "a calculated one from the Materials Project"}, "ground_state": {"method": "r²SCAN+rVV10", "program": "dft", "energy_above_hull_meV_per_atom": 0, "magnetic_order": "antiferromagnetic"}, "notes_on_the_results": {"notes": ["The same calculation in plain r²SCAN gives 203.72 eV. Part of that difference is the core's own, and alike in all of the element's crystals.", "The spins were started in the crystal's antiferromagnetic order. The calculated moment on Nb, if it is real, would split the line into a multiplet. The hole's spin is lined up with it in the cheaper way, and only that one energy is given.", "The hole leaves the supercell charged. The DFT code adds 0.14 eV for its periodic images, with the electrons' permittivity of 7.8 to 20.3 that it gives in PBEsol+U.", "The remaining notes are on the crystal's structure and ground state.", "In its magnetic order, a distortion shifts atoms by up to 0.01 Å, which is averaged out in the structure that is given.", "Calculated moments can open a gap as narrow as this crystal's in one that is really a metal, as r²SCAN's do in TaSe₂, though a real gap may also be wider."]}, "run_times": {"this_property": ["HSE06 single point (12 atoms, 40 k-points, spin-polarised): 40 s on 16 vCPUs (AMD EPYC).", "PBEsol+U DFPT permittivity and Born charges with their ground state (12 atoms, 144 k-points, 192-point k-mesh for the field's response in a reduced basis, spin-polarised): 5.8 min on 16 vCPUs (AMD EPYC).", "pydefect, image-charge correction: 2 s on 4 vCPUs (AMD EPYC).", "HSE06 ΔSCF core-level binding energy from a ground state and a core-hole run (60 atoms, 8 k-points, spin-polarised): 83 min on 32 vCPUs (AMD EPYC).", "r²SCAN+rVV10 single point (12 atoms, 40 k-points, spin-polarised): 18 s on 4 vCPUs (AMD EPYC).", "r²SCAN single point (12 atoms, 40 k-points, spin-polarised): 10 s on 4 vCPUs (AMD EPYC).", "r²SCAN ΔSCF core-level binding energy from a ground state and a core-hole run (60 atoms, 8 k-points, spin-polarised): 2.4 min on 16 vCPUs (AMD EPYC).", "Together these used 47 vCPU-hours."]}}